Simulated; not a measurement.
{"formula": "CdSe", "space_group": "F-43m", "property": "the elastic constants, and the bulk, shear and Young's moduli", "method": {"name": "small strains, starting from the crystal as relaxed in OFR2", "program": "VASP 6.6.1", "run_in": "OFR2", "as_run": ["VASP strained the relaxed crystal, in OFR2."], "in_general": "The cell is strained slightly along each independent direction, its atoms are relaxed, and the elastic constants are read from the stresses, in the ground state's own method and magnetic order. The moduli are Hill's means for a dense polycrystal at 0 K. They say how a perfect crystal gives at first, and nothing of when it yields or breaks. Our DFT code, VASP or ABINIT gives the forces and stresses, and our own scripts fit the constants to them. Outside our DFT code they also relax the atoms, and they correct VASP's stress for its cutoff."}, "notes": ["VASP strained the relaxed crystal, in OFR2."], "values": {"bulk_modulus_in_GPa": 53, "shear_modulus_in_GPa": 15, "Young's_modulus_in_GPa": 40}, "structure": {"cell": {"a": 6.081}, "sites": [["Cd", "4a", 0, 0, 0], ["Se", "4c", 0.25, 0.25, 0.25]], "relaxed_in": "OFR2", "starting_structure": "a calculated one from the Materials Project"}, "notes_on_the_results": {"notes": ["Elastic constants in GPa (atoms relaxed under strains of about 1%): C₁₁ = 63.5, C₁₂ = 47.1, C₄₄ = 21.5.", "A polycrystal, by Hill's mean: bulk modulus 52.6 GPa, shear modulus 14.6 GPa, Young's modulus 40.2 GPa, Poisson's ratio 0.37."]}, "run_times": {"this_calculation": ["The learned potential PET-OMat, finite-difference Hessian to precondition DFT's relaxation, 2 runs (2 atoms): 7 to 9 s each on 4 vCPUs (AMD EPYC).", "VASP, OFR2 relaxation in a fixed cell for the elastic constants, 2 runs (2 atoms, 1,024 k-points, 3 steps): 79 to 94 s each on 16 vCPUs (AMD EPYC).", "Together these used 47 vCPU-minutes."]}}